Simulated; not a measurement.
{"formula": "Nb2MoCo", "space_group": "P4/mmm", "property": "plasma frequency and Fermi velocity", "method": {"name": "r²SCAN", "program": "The DFT code and BoltzTraP2 26.3.1", "known_error": "In our tests on 28 metals, its plasma frequencies missed the measured ones by 13% in the median and were mostly too high, most of all in the magnets Fe and FeSn, at 1.7 and 2.6 times the measured."}, "notes": ["BoltzTraP2 interpolated the bands from 294 irreducible k-points. The sums over the Fermi surface are at 300 K, without spin–orbit coupling. The plasma frequency is Drude's, unscreened. All electrons are taken to have one mean free path λ, which isn't calculated. Correlations that make electrons heavier are left out.", "These are the figures of the magnetic order that is given, and can change much with that order.", "The remaining notes are on the crystal's structure and ground state.", "r²SCAN puts the magnetic metals Cr, Fe and Co too low in energy beside many of their compounds, so one that has been made can seem unstable, most of all where that element is among its competing phases.", "r²SCAN can give a metal moments that are too large, or that the real one lacks, and can choose the wrong order."], "structure": {"cell": {"a": 4.443, "c": 3.182}, "sites": [["Nb", "2e", 0, 0.5, 0.5], ["Mo", "1a", 0, 0, 0], ["Co", "1c", 0.5, 0.5, 0]], "relaxed_in": "r²SCAN", "starting_structure": "a calculated one from the Alexandria database"}, "values": {"plasma_frequency_eV": 5.36, "rms_fermi_velocity_1e5_m_per_s": 5.41, "resistivity_times_mean_free_path_1e-16_ohm_m2": 10.5, "lowest_plasma_frequency_eV": 5.17, "highest_plasma_frequency_eV": 5.73, "resistivity_times_mean_free_path_along_best_axis_1e-16_ohm_m2": 9.09, "resistivity_times_mean_free_path_along_worst_axis_1e-16_ohm_m2": 11.4, "spin_polarisation_of_current_percent": 13}, "ground_state": {"method": "r²SCAN", "program": "dft", "energy_above_hull_meV_per_atom": 29, "magnetic_order": "ferromagnetic"}, "notes_on_the_results": {"notes": ["The plasma frequency is 5.17 eV in the ab plane and 5.73 along c, with a root mean square of 5.36.", "The resistivity times λ is 11.4 × 10⁻¹⁶ Ω m² in the ab plane and 9.09 along c, with a harmonic mean of 10.5.", "The mean plasma frequency is 4.04 eV for the majority spin and 3.53 eV for the minority spin, which add in squares. In these sums the two spins have 0.43 and 0.16 states per eV and atom, with root-mean-square velocities of 4.77 and 6.85 × 10⁵ m/s. With one relaxation time, the current's spin polarisation is 13%, in favour of the majority spin."]}, "run_times": {"this_property": ["r²SCAN single point with band energies, 3 runs (4 atoms, 3,328 k-points, spin-polarised): from 6 s (bands at 294 k-points) to 16 s (bands at 320 k-points) on 16 vCPUs, summing to 32 s.", "BoltzTraP2, band interpolation and Boltzmann transport, 2 runs (4 atoms): 20 s (12 bands, 125 irreducible k-points) and 21 s (13 bands, 294 irreducible k-points) on 4 vCPUs (AMD EPYC).", "Together these used 11 vCPU-minutes."]}}